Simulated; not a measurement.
{"series": "XPS lines: the dangling bonds of one stack, in a stack of ZrO₂/SiO₂ on Si(001)", "what_changes": "its site. The atom with the hole differs too, as each member says", "about": "These values are gathered from the members' own records, and the series may have further members that aren't given here. A pair of members is compared in the methods that have both. The methods disagree on it if two put it in opposite orders, each by more than any stated margin, and it's otherwise too close to tell if one is within that margin. Signs are counted likewise. A percentage is null where the mean size is within the margin. Agreement between methods doesn't show that they're right.", "quantities": [{"quantity": "the change that the defect makes in an atom's O 1s binding energy, in eV, with the defect in charge −1", "methods_and_checks": ["XPS binding energies by ΔSCF in VASP 6.6.1, with plane waves to 420 eV and PAW potentials, in the screened hybrid HSE06, the meta-GGA r²SCAN and the GGA PBEsol, each self-consistent. A binding energy is the total energy with one core electron taken from one atom, less the ground state's, with the atoms held. The valence electrons relax about the hole. The hole is spherical and has no spin, and the other core electrons are frozen, so there are no multiplets, spin–orbit splittings, satellites or widths. The structures were relaxed beforehand in our DFT code's HSE06. The runs have the one k-point (¼, ¼, ¼). The electron leaves the cell, and the hole's periodic images are removed by this study's own solution of Komsa and Pasquarello's model, with the layers' calculated optical permittivities. That leaves a lone hole at its nearest interface, with the thick layer on each side going on for ever, and with any layer of under 8.5 Å between them as it is. No layer has free carriers. The defect has the lowest form that a search found near its site, from starts that were built by rule or proposed by learned potentials. It's named as it was built, and its bonds show what it became. Only a few of the added and near atoms have a hole. Most near ones were picked for a bond to an added atom or for the largest change of their potential in our DFT code, so they aren't typical. Each charge has the spin that a search for lower electronic states found in our DFT code, and keeps it with the hole. Of the charges that stayed at the defect, those given are up to three that HSE06 has lowest as the Fermi level crosses the gap of Si, with the one at its top, and the neutral one of a bare O vacancy. None under −4 was tried, and those over +4 only for some impurities and added protons. The defect's own images are removed by that model too, with static permittivities, and its cell is lined up with the clean stack at the far atoms. Each binding energy is calculated as a difference from the same line in a gas, and put on an absolute scale by the measured O 1s at 539.9 eV in H₂O (as given in Huang, J. Chem. Theory Comput., 20, 7990, 2024). A shift uses no measured value. The valence edge of Si is its bulk's, at the layer's middle in the clean stack, in each functional's own bands, and a crystal's includes spin–orbit coupling. Its distance from this cell's last filled level is our DFT code's, with r²SCAN's for PBEsol. A measurement from the Fermi level is higher by that level's height over the edge. Against measurements, this study's HSE06 values (r²SCAN's at metals) were off on average by 0.32 eV (28.4%) in 55 shifts of atoms at interfaces or defects (with the right sign in 50 of the 51 of 0.3 eV or more), 0.33 eV (12.1%) in 16 shifts between layers (with the right sign in 16 of the 16 of 0.3 eV or more) and 0.42 eV (42% of a typical shift of 1 eV) in 38 lines counted from another element's or from a metal's Fermi level. Our marks are 25% with nine right signs in ten for each of the first two groups, and 0.5 eV for the third. By those, the first misses. Without GeO₂'s values, whose miss led us to change Ge's PAW file, the first group was 0.29 eV (26.6%) off, and the first misses. 49 more measured values have no calculated one. A measured peak's assignment to a bonding is itself often inferred, and some were measured on another shell, as Ga's and Ge's 3d. Of the shifts in the first two groups, O's 12 were 0.50 eV (32.1%) off. As a test of the frozen core, HSE06's shifts between gas molecules were set against all-electron ΔSCF in PySCF: O 1s was, on average over 15 shifts, 0.02 eV (1%) off. Each value is one atom's, in one small model, and atoms of one bonding differ by a few tenths of an eV in a glass. The core is frozen but for the hole."], "members": [{"member": "a dangling bond on Si, backed by three Si (built at H104), 0.2 Å into the Si from interface 1: O103, 3.4 Å from the defect's centre, with bonds to two Si", "HSE06": -0.54, "r²SCAN": -0.52, "PBEsol": -0.44}, {"member": "a dangling bond on Si, backed by three Si (built at H116), 0.4 Å into the Si from interface 4: O115, 3.5 Å from the defect's centre, with bonds to two Si", "HSE06": -0.49, "r²SCAN": -0.46, "PBEsol": -0.39}, {"member": "a dangling bond on Si, backed by two Si and one O (built at H114), 0.1 Å into the Si from interface 4: O110, 1.7 Å from the defect's centre, with bonds to two Si", "HSE06": -1.08, "r²SCAN": -1.03, "PBEsol": -0.9}], "agreement": {"margin": 0.1, "all methods": {"on_each_member's_sign": {"agree": 3, "disagree": 0}, "on_each_pair's_order": {"agree": 2, "disagree": 0, "too_close_to_tell": 1}}, "r²SCAN against HSE06": {"on_each_member's_sign": {"agree": 3, "disagree": 0}, "on_each_pair's_order": {"agree": 2, "disagree": 0, "too_close_to_tell": 1}, "mean_difference": 0.0333, "mean_absolute_difference_as_percent_of_the_mean_size": 4.7, "mean_absolute_difference_in_changes_between_members_as_percent_of_their_mean_size": 5.1}, "PBEsol against HSE06": {"on_each_member's_sign": {"agree": 3, "disagree": 0}, "on_each_pair's_order": {"agree": 2, "disagree": 0, "too_close_to_tell": 1}, "mean_difference": 0.127, "mean_absolute_difference_as_percent_of_the_mean_size": 18.0, "mean_absolute_difference_in_changes_between_members_as_percent_of_their_mean_size": 13.6}}}, {"quantity": "the change that the defect makes in an atom's Si 2p binding energy, in eV, with the defect in charge −1", "methods_and_checks": ["XPS binding energies by ΔSCF in VASP 6.6.1, with plane waves to 420 eV and PAW potentials, in the screened hybrid HSE06, the meta-GGA r²SCAN and the GGA PBEsol, each self-consistent. A binding energy is the total energy with one core electron taken from one atom, less the ground state's, with the atoms held. The valence electrons relax about the hole. The hole is spherical and has no spin, and the other core electrons are frozen, so there are no multiplets, spin–orbit splittings, satellites or widths. The structures were relaxed beforehand in our DFT code's HSE06. The runs have the one k-point (¼, ¼, ¼). The electron leaves the cell, and the hole's periodic images are removed by this study's own solution of Komsa and Pasquarello's model, with the layers' calculated optical permittivities. That leaves a lone hole at its nearest interface, with the thick layer on each side going on for ever, and with any layer of under 8.5 Å between them as it is. No layer has free carriers. The defect has the lowest form that a search found near its site, from starts that were built by rule or proposed by learned potentials. It's named as it was built, and its bonds show what it became. Only a few of the added and near atoms have a hole. Most near ones were picked for a bond to an added atom or for the largest change of their potential in our DFT code, so they aren't typical. Each charge has the spin that a search for lower electronic states found in our DFT code, and keeps it with the hole. Of the charges that stayed at the defect, those given are up to three that HSE06 has lowest as the Fermi level crosses the gap of Si, with the one at its top, and the neutral one of a bare O vacancy. None under −4 was tried, and those over +4 only for some impurities and added protons. The defect's own images are removed by that model too, with static permittivities, and its cell is lined up with the clean stack at the far atoms. Each binding energy is calculated as a difference from the same line in a gas, and put on an absolute scale by the measured Si 2p at 107.3 eV in SiH₄ (as given in Ozaki, arXiv:1607.05544, 2016). A shift uses no measured value. The valence edge of Si is its bulk's, at the layer's middle in the clean stack, in each functional's own bands, and a crystal's includes spin–orbit coupling. Its distance from this cell's last filled level is our DFT code's, with r²SCAN's for PBEsol. A measurement from the Fermi level is higher by that level's height over the edge. Against measurements, this study's HSE06 values (r²SCAN's at metals) were off on average by 0.32 eV (28.4%) in 55 shifts of atoms at interfaces or defects (with the right sign in 50 of the 51 of 0.3 eV or more), 0.33 eV (12.1%) in 16 shifts between layers (with the right sign in 16 of the 16 of 0.3 eV or more) and 0.42 eV (42% of a typical shift of 1 eV) in 38 lines counted from another element's or from a metal's Fermi level. Our marks are 25% with nine right signs in ten for each of the first two groups, and 0.5 eV for the third. By those, the first misses. Without GeO₂'s values, whose miss led us to change Ge's PAW file, the first group was 0.29 eV (26.6%) off, and the first misses. 49 more measured values have no calculated one. A measured peak's assignment to a bonding is itself often inferred, and some were measured on another shell, as Ga's and Ge's 3d. Of the shifts in the first two groups, Si's 36 were 0.20 eV (10.8%) off. As a test of the frozen core, HSE06's shifts between gas molecules were set against all-electron ΔSCF in PySCF: Si 2p was, on average over 5 shifts, 0.26 eV (12%) too large. Each value is one atom's, in one small model, and atoms of one bonding differ by a few tenths of an eV in a glass. The core is frozen but for the hole."], "members": [{"member": "a dangling bond on Si, backed by three Si (built at H104), 0.2 Å into the Si from interface 1: Si93, 0.0 Å from the defect's centre, with bonds to three Si", "HSE06": -1.49, "r²SCAN": -1.46, "PBEsol": -1.23}, {"member": "a dangling bond on Si, backed by three Si (built at H116), 0.4 Å into the Si from interface 4: Si6, 0.0 Å from the defect's centre, with bonds to three Si", "HSE06": -1.44, "r²SCAN": -1.42, "PBEsol": -1.17}, {"member": "a dangling bond on Si, backed by two Si and one O (built at H114), 0.1 Å into the Si from interface 4: Si4, 0.0 Å from the defect's centre, with bonds to two Si and one O", "HSE06": -1.63, "r²SCAN": -1.6, "PBEsol": -1.37}], "agreement": {"margin": 0.1, "all methods": {"on_each_member's_sign": {"agree": 3, "disagree": 0}, "on_each_pair's_order": {"agree": 2, "disagree": 0, "too_close_to_tell": 1}}, "r²SCAN against HSE06": {"on_each_member's_sign": {"agree": 3, "disagree": 0}, "on_each_pair's_order": {"agree": 2, "disagree": 0, "too_close_to_tell": 1}, "mean_difference": 0.0267, "mean_absolute_difference_as_percent_of_the_mean_size": 1.8, "mean_absolute_difference_in_changes_between_members_as_percent_of_their_mean_size": 5.3}, "PBEsol against HSE06": {"on_each_member's_sign": {"agree": 3, "disagree": 0}, "on_each_pair's_order": {"agree": 2, "disagree": 0, "too_close_to_tell": 1}, "mean_difference": 0.263, "mean_absolute_difference_as_percent_of_the_mean_size": 17.3, "mean_absolute_difference_in_changes_between_members_as_percent_of_their_mean_size": 5.3}}}, {"quantity": "the change that the defect makes in an atom's O 1s binding energy, in eV, with the defect in charge 0", "methods_and_checks": ["XPS binding energies by ΔSCF in VASP 6.6.1, with plane waves to 420 eV and PAW potentials, in the screened hybrid HSE06, the meta-GGA r²SCAN and the GGA PBEsol, each self-consistent. A binding energy is the total energy with one core electron taken from one atom, less the ground state's, with the atoms held. The valence electrons relax about the hole. The hole is spherical and has no spin, and the other core electrons are frozen, so there are no multiplets, spin–orbit splittings, satellites or widths. The structures were relaxed beforehand in our DFT code's HSE06. The runs have the one k-point (¼, ¼, ¼). The electron leaves the cell, and the hole's periodic images are removed by this study's own solution of Komsa and Pasquarello's model, with the layers' calculated optical permittivities. That leaves a lone hole at its nearest interface, with the thick layer on each side going on for ever, and with any layer of under 8.5 Å between them as it is. No layer has free carriers. The defect has the lowest form that a search found near its site, from starts that were built by rule or proposed by learned potentials. It's named as it was built, and its bonds show what it became. Only a few of the added and near atoms have a hole. Most near ones were picked for a bond to an added atom or for the largest change of their potential in our DFT code, so they aren't typical. Each charge has the spin that a search for lower electronic states found in our DFT code, and keeps it with the hole. Of the charges that stayed at the defect, those given are up to three that HSE06 has lowest as the Fermi level crosses the gap of Si, with the one at its top, and the neutral one of a bare O vacancy. None under −4 was tried, and those over +4 only for some impurities and added protons. The defect's own images are removed by that model too, with static permittivities, and its cell is lined up with the clean stack at the far atoms. Each binding energy is calculated as a difference from the same line in a gas, and put on an absolute scale by the measured O 1s at 539.9 eV in H₂O (as given in Huang, J. Chem. Theory Comput., 20, 7990, 2024). A shift uses no measured value. The valence edge of Si is its bulk's, at the layer's middle in the clean stack, in each functional's own bands, and a crystal's includes spin–orbit coupling. Its distance from this cell's last filled level is our DFT code's, with r²SCAN's for PBEsol. A measurement from the Fermi level is higher by that level's height over the edge. Against measurements, this study's HSE06 values (r²SCAN's at metals) were off on average by 0.32 eV (28.4%) in 55 shifts of atoms at interfaces or defects (with the right sign in 50 of the 51 of 0.3 eV or more), 0.33 eV (12.1%) in 16 shifts between layers (with the right sign in 16 of the 16 of 0.3 eV or more) and 0.42 eV (42% of a typical shift of 1 eV) in 38 lines counted from another element's or from a metal's Fermi level. Our marks are 25% with nine right signs in ten for each of the first two groups, and 0.5 eV for the third. By those, the first misses. Without GeO₂'s values, whose miss led us to change Ge's PAW file, the first group was 0.29 eV (26.6%) off, and the first misses. 49 more measured values have no calculated one. A measured peak's assignment to a bonding is itself often inferred, and some were measured on another shell, as Ga's and Ge's 3d. Of the shifts in the first two groups, O's 12 were 0.50 eV (32.1%) off. As a test of the frozen core, HSE06's shifts between gas molecules were set against all-electron ΔSCF in PySCF: O 1s was, on average over 15 shifts, 0.02 eV (1%) off. Each value is one atom's, in one small model, and atoms of one bonding differ by a few tenths of an eV in a glass. The core is frozen but for the hole."], "members": [{"member": "a dangling bond on Si, backed by three Si (built at H104), 0.6 Å into the Si from interface 1: O103, 3.4 Å from the defect's centre, with bonds to two Si", "HSE06": -0.01, "r²SCAN": -0.02}, {"member": "a dangling bond on Si, backed by three Si (built at H116), 0.7 Å into the Si from interface 4: O115, 3.5 Å from the defect's centre, with bonds to two Si", "HSE06": -0.04, "r²SCAN": -0.05}, {"member": "a dangling bond on Si, backed by two Si and one O (built at H114), 0.5 Å into the Si from interface 4: O110, 1.6 Å from the defect's centre, with bonds to two Si", "HSE06": -0.08, "r²SCAN": -0.08}], "agreement": {"margin": 0.1, "r²SCAN against HSE06": {"on_each_member's_sign": {"agree": 0, "disagree": 0, "too_close_to_tell": 3}, "on_each_pair's_order": {"agree": 0, "disagree": 0, "too_close_to_tell": 3}, "mean_difference": -0.00667, "mean_absolute_difference_as_percent_of_the_mean_size": null, "mean_absolute_difference_in_changes_between_members_as_percent_of_their_mean_size": null}}}]}